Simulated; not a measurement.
{"formula": "RbK4AuP2", "space_group": "P6_3/mmc", "property": "refractive index and optical absorption", "method": {"name": "r²SCAN+rVV10 by independent particles, moved to HSE06's gap, without excitons, local fields, phonons or spin–orbit coupling", "program": "dft", "known_error": "In our tests on 54 crystals with direct gaps over 1.2 eV, it missed the refractive index measured below the gap by 3% on average, while Abbe numbers were about a quarter too high, and absorption near the edge was often only half the measured."}, "notes": ["If p, d or f levels of Au form a band edge, spin–orbit coupling mixes them, which can brighten a weak or forbidden transition, though not one that parity forbids.", "The onsets share the error of HSE06's gap. In our tests on 150 semiconductors to which it gave 1 to 4 eV, HSE06 missed the measured gap by 0.3 eV on average, and was up to about 1 eV too narrow in ionic ones."], "caution": "Some of these results are doubtful; see the notes after them.", "structure": {"cell": {"a": 5.661, "c": 18.643}, "sites": [["Rb", "2c", "1/3", "2/3", 0.25], ["K", "4e", 0, 0, 0.1443], ["K", "4f", "1/3", "2/3", 0.0485], ["Au", "2d", "1/3", "2/3", 0.75], ["P", "4f", "1/3", "2/3", 0.6217]], "relaxed_in": "r²SCAN+rVV10", "starting_structure": "a calculated one, made by putting other elements into a structure from the Materials Project or the Crystallography Open Database and relaxing it with the learned potential PET-OMat"}, "values": {"refractive_index_at_long_wavelengths": 2.4, "electronic_permittivity": 5.77, "refractive_index_at_589_nm": 3.11, "refractive_index_at_589_nm_by_polarisation": {"across c": 2.57, "along c": 3.97}, "birefringence_at_long_wavelengths": 0.602, "birefringence_at_589_nm": 1.392, "abbe_number": null, "onset_of_direct_absorption_at_1_per_μm_eV": 1.71, "onset_above_band_gap_eV": 0.5, "onset_of_direct_absorption_at_10_per_μm_eV": 2.28, "direct_absorption_at_589_nm_per_μm": 3.8, "efficiency_of_an_ideal_solar_cell_0.5_μm_thick_by_direct_absorption_percent": 20.9}, "ground_state": {"method": "r²SCAN+rVV10", "program": "dft", "energy_above_hull_meV_per_atom": 0, "magnetic_order": "none"}, "notes_on_the_results": {"notes": ["Every transition is moved up by 0.37 eV, which makes the least direct gap 1.26 eV, as in HSE06. The band gap in HSE06 is 1.21 eV, and without phonons nothing is absorbed between the two.", "The transition across r²SCAN+rVV10's least direct gap, at Γ, is forbidden or nearly so: its Kane energy 2|p|²/m is under 0.01 eV. The first transition at that point whose mean Kane energy is 1 eV or more lies 0.96 eV higher.", "Direct absorption that is under 1 per μm, but can still matter in a thick piece, begins at the least direct gap of 1.26 eV.", "The polarisations' onsets lie close together: their spread, from where one reaches 1 per μm to where all do, is 0.05 eV.", "Up to 8 eV, the mean ε₂, smoothed by 0.1 eV, has 5 peaks, of which the lowest in energy and the most prominent are 8.2 at 2.7 eV, 6.3 at 3.2 eV, 6.6 at 4.5 eV and 6.5 at 5.1 eV.", "Light of 589 nm lies above the direct gap, so the index there is the real part of a complex one, which we haven't tested and which can change fast with the wavelength. The mean index rises by 0.0585 from 656 to 486 nm, for an Abbe number of 36.1, which doesn't count, since the crystal absorbs at or near those wavelengths.", "Sunlight (AM1.5G) offers 39.4 mA/cm² above the band gap of 1.21 eV, of which a film 500 nm thick on a mirror, with no reflection at its front, absorbs 25.1 by direct transitions. With only the radiative loss of a perfect absorber with that gap, a film's efficiency would be 20.9%.", "Spin–orbit coupling, which is left out, narrows the least direct gap by 0.05 eV, and may move the onsets by as much.", "The remaining notes are on the crystal's structure and ground state.", "At its size, the gap in r²SCAN+rVV10 is typically 20 to 40% too narrow, by our tests, and can be under half the real one."]}, "run_times": {"this_property": ["HSE06 single point with band energies (16 atoms, 50 k-points, bands at 4 k-points): 33 s on 32 vCPUs (Intel Xeon).", "r²SCAN+rVV10 single point with independent-particle optics (16 atoms, 98 k-points, 164 bands, k·p interpolation between the k-points): 2.9 min on 4 vCPUs (Intel Xeon).", "r²SCAN+rVV10 single point with independent-particle optics (16 atoms, 98 k-points, 1 k-point for the optics, 27 empty bands): 89 s on 4 vCPUs (Intel Xeon).", "Together these used 35 vCPU-minutes."]}}